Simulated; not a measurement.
{"subject": "A step of wet etching: the Ge–Si bond of GeH(SiH₃)₂–SiH₃, attacked in water by H₂O₂ with NH₃, as an oxidant, with 3 further water molecules", "context": "The cluster is a free molecule that stands for one site of SiGe, with no lattice to hold it. The etchant is met in the SC-1 clean. Clusters and etchants are crossed systematically, so this needn't be a workable etch, and one step's rate isn't a film's etch rate.", "cluster_smiles": "[SiH3][GeH:1]([SiH3])[SiH3:2]", "etchant_smiles": "[OH:3][OH:4].N", "numbered_atoms": "1 is the centre, 2 leaves it, and 3 or an atom like it attacks, and parts from 4. Protons on N, O, S and halogens are free to move, so the names are of the starting forms.", "total_charge": 0, "method": {"search": "A learned potential (OrbMol-v2), with a correction for the solvent that we fitted to DFT, searched at random for the complexes, intermediates and saddles, with protons passing directly or by way of the other molecules. It kept only paths on which the named etchant breaks the named bond, though a water may bind the centre too, and which leave the cluster's other bonds whole. So an attack by another of the molecules, on another bond or on a capping group may be faster. Most of that search ran on a quicker network that we taught to copy the potential, which then refined the lowest. A further search sought only a 1,2-shift, in which the oxidant's O binds one end of the bond, and the other end moves on to it as the oxidant splits. All structures are closed shells, so no path by way of radicals, or of the solid's own electrons and holes, was searched.", "structures_and_vibrations": "B3LYP-D4 in PySCF, in a C-PCM continuum of water with SMD's radii (but at least 2 Å for metals), then converged the lowest candidates, followed each saddle downhill to both its ends by relaxations in short steps, and gave the vibrations, by differences of its forces. Its basis is def2-SVP on H to F, and def2-TZVP on heavier atoms without the main groups' f functions, with diffuse functions on N, chalcogens and halogens. Every structure, vibration and energy here is from DFT or beyond. ", "energies": "Final energies are single points by PySCF, in the def2-TZVPD basis with density fitting, in SMD's continuum of water at 25 °C, with SMD18's radii for Br and I and at least 2 Å for each metal. Elements past Kr have def2's scalar-relativistic core potentials, and there is no other relativity, no spin–orbit coupling and no counterpoise correction. The second continuum is C-PCM, with 1.2 times the van der Waals radii (1.32 Å for H, and at least 2.4 Å for metals) and no surface tensions. The values in a vacuum are on the same structures. There most ions with two or more negative charges don't bind their last electrons, which only the basis holds in. CCSD(T) is a composite estimate of its basis limit in a vacuum, with ωB97M-V's solvation energy added: Hartree–Fock in quadruple zeta, MP2's correlation extrapolated from triple and quadruple zeta (both by PySCF), and Psi4's DLPNO-CCSD(T) less its local MP2 in triple zeta, with its normal cut-offs, but for a tight one on pairs and looser ones on triples. The bases are jun-cc-pV(n+d)Z for H, B to F and Al to Cl, cc-pwCVnZ for the d block, and aug-cc-pwCVnZ less its highest diffuse shell for the heavier p block, with core potentials from Cu on. The d block's outer cores and the heavier p block's d shells are correlated, and other cores are frozen. On 14 small reactions of ours, the local approximation was 0.014 eV (0.6% of their mean size) from canonical CCSD(T) on average, and at most 0.04 eV (3%), and bound every complex a little too weakly. ωB97M-V was repeated in def2-QZVPPD, as a check of the basis. Psi4 repeated ωB97M-V as a second code, with PCMSolver's IEF-PCM on the same spheres, in the median of five tilings. It began from PySCF's orbitals in a small basis, and took from PySCF SMD's surface tensions and any core potentials' integrals.", "charges_and_bond_orders": "Charges, Wiberg's bond orders (both in intrinsic atomic orbitals) and frontier levels are ωB97M-V's in SMD. Atoms are numbered by their lines in that point's own structure, and angles are in degrees.", "free_energies": "A free energy adds to each method's energy the zero-point and thermal terms of a rigid rotor and harmonic oscillator, with Grimme's free-rotor entropy for soft modes, at 1 mol/L. Each state is the lowest arrangement that was found for it, with no symmetry number or entropy of conformers, so values are for one bond. Changes of conformer and of hydrogen bonds, the moves of protons away from an intermediate's centre or within the reactants' and products' complexes, and a metal's uptake of water are all taken to be fast.", "barriers_and_rates": "The barrier is the largest rise in free energy along the path, from the separate reactants, their complex, or any intermediate that is reached before that rise's top. B3LYP-D4, with estimated thermal terms, judges which minima off the path are so reached. But where such a minimum seemed deep enough to raise the barrier, and its way in lay within about 30 kJ/mol of that top, ωB97M-V at 25 °C settles it for all methods. Every method's barrier is along the path that is lowest by ωB97M-V, which needn't be its own lowest. Rates are Eyring's, with no tunnelling or recrossing. The continuum is that of pure water at 25 °C at every temperature, which is a rough stand-in for a hot or concentrated bath, and its own entropy is counted in the energy. Bringing molecules together costs a gas's entropy here, so a barrier from the separate reactants probably grows too fast with temperature, by roughly 15 kJ/mol in 100 K, and these rates give no reliable activation energy."}, "known_errors": "These calculations missed their check against measurements, in every method. On 31 measured rates of molecules in water, ωB97M-V's barriers are 13 kJ/mol (17%) off on average, which is over a hundredfold in rate. It orders 49 of 53 clearly different pairs of molecules' rates rightly, but its differences are about as far off as the measured ones are large. Against 19 etch rates of Si, Ge and their compounds, each taken as one site's barrier, it's 27 kJ/mol (30%) off, and orders only 16 of 21 clear pairs rightly, so it doesn't predict selectivities. Its 22 activation energies are 30 kJ/mol (51%) too low on average. No molecule tested an oxidation, fluoride's attack on Si, or any bond of Si or Ge but Si–O, and nothing tested HfO₂, ZrO₂, a low-k film or any III–V compound but AlN. For bonds of Ge, ωB97M-V rightly makes SiGe slower than Si in TMAH, but with a barrier 40 kJ/mol (46%) too high. That of Ge in H₂O₂ is 57 (83%) too high, which wrongly makes it slower than Si there, though it really etches far faster. In our oxidations by peroxides, ωB97M-V is on average 14 kJ/mol (about 12% of the barrier) above CCSD(T) at 100 highest saddles whose O–O is over 1.7 Å, by up to 49, but on average level with it at 292 shorter ones. So a barrier with a long O–O is probably too high, and its choice between two mechanisms with unlike O–O lengths is unreliable. The products' complex is the lowest oxidised form that was found, which may lie further steps beyond the last saddle. In our own tests, three new searches in place of the one, with an earlier and less thorough way of following them up, moved 102 barriers by 4 kJ/mol (6%) on average, 13 of them by over 10, and by at most 26. Converging and vibrating the structures again in a triple-zeta basis on every atom moved 21 smaller cases' barriers by 1.2 kJ/mol (1.4%) on average, and by at most 4. The forces leave out the grid's response. Adding it, on a finer grid, moved 34 structures' free energies by 0.3 kJ/mol on average (0.4% of a typical barrier), and by at most 3.", "separate_reactants": {"about": "The zero of every level is the cluster alone at 1 mol/L, and the etchant together with its waters at 1 mol/L, each in the continuum. That leaves out the coming together of NH₃ and H₂O₂ from a dilute bath, whose free energy is +3 kJ/mol by ωB97M-V at 1 mol/L, from three waters round each.", "cluster": {"centre": "Ge2", "centre's_charge": -0.13, "centre's_neighbours": [{"atoms": "Ge2–Si4", "group": "SiH₃, which leaves", "length_ang": 2.391, "bond_order": 0.99, "charge": 0.45}, {"atoms": "Ge2–Si1", "group": "SiH₃", "length_ang": 2.391, "bond_order": 0.99, "charge": 0.45, "angle_from_the_leaving_atom": 110}, {"atoms": "Ge2–Si3", "group": "SiH₃", "length_ang": 2.391, "bond_order": 0.99, "charge": 0.45, "angle_from_the_leaving_atom": 110}, {"atoms": "Ge2–H8", "group": "H", "length_ang": 1.547, "bond_order": 0.97, "charge": -0.05, "angle_from_the_leaving_atom": 108}], "highest_filled_eV": -9.609, "lowest_empty_eV": 1.008}, "etchant_with_its_waters": {"molecules": "H₂O₂ + NH₃ + 3 H₂O", "highest_filled_eV": -10.094}}, "mechanism": "oxidation in several steps", "lowest_path_found": [{"point": "the reactants' complex", "molecules": "GeSi₃H₁₀ + H₂O₂ + NH₃ + 3 H₂O", "free_energy_at_25_C_kJ_per_mol": {"ωB97M-V": 32.4, "PBE0-D3(BJ)": 31.8, "r²SCAN-D4": 33.0, "LC-ωPBE-D3(BJ)": 31.9, "ωB97M-V in C-PCM": 40.6}, "energy_without_thermal_terms_by_ωB97M-V_kJ_per_mol": -20.6, "centre": "Ge2", "centre's_charge": -0.13, "centre's_neighbours": [{"atoms": "Ge2–Si4", "group": "SiH₃, which leaves", "length_ang": 2.392, "bond_order": 0.99, "charge": 0.44}, {"atoms": "Ge2–Si1", "group": "SiH₃", "length_ang": 2.392, "bond_order": 0.99, "charge": 0.44, "angle_from_the_leaving_atom": 111}, {"atoms": "Ge2–Si3", "group": "SiH₃", "length_ang": 2.393, "bond_order": 0.99, "charge": 0.45, "angle_from_the_leaving_atom": 109}, {"atoms": "Ge2–H14", "group": "H", "length_ang": 1.546, "bond_order": 0.96, "charge": -0.06, "angle_from_the_leaving_atom": 110}]}, {"point": "saddle 1", "what": "Between the two ends of its descents, Si4–O5 forms.", "unstable_mode_per_cm": "59i", "that_mode_mostly_changes": ["Si4–O5"], "free_energy_at_25_C_kJ_per_mol": {"ωB97M-V": 60.5, "PBE0-D3(BJ)": 59.0, "r²SCAN-D4": 56.4, "LC-ωPBE-D3(BJ)": 60.7, "ωB97M-V in C-PCM": 67.8}, "energy_without_thermal_terms_by_ωB97M-V_kJ_per_mol": -5.9, "centre": "Ge2", "centre's_charge": -0.12, "centre's_neighbours": [{"atoms": "Ge2–Si4", "group": "SiH₃(O), which leaves", "length_ang": 2.387, "bond_order": 0.97, "charge": 0.5}, {"atoms": "Ge2–Si1", "group": "SiH₃", "length_ang": 2.393, "bond_order": 1.0, "charge": 0.43, "angle_from_the_leaving_atom": 109}, {"atoms": "Ge2–Si3", "group": "SiH₃", "length_ang": 2.389, "bond_order": 0.99, "charge": 0.45, "angle_from_the_leaving_atom": 117}, {"atoms": "Ge2–H14", "group": "H", "length_ang": 1.556, "bond_order": 0.95, "charge": -0.08, "angle_from_the_leaving_atom": 110}], "other_changing_bonds": [{"atoms": "Si4–O5", "length_ang": 2.363, "bond_order": 0.15}]}, {"point": "intermediate 1", "what": "an intermediate with the bond whole", "molecules": "GeSi₃H₁₁O₂⁻ + NH₄⁺ + 3 H₂O", "free_energy_at_25_C_kJ_per_mol": {"ωB97M-V": 52.2, "PBE0-D3(BJ)": 51.6, "r²SCAN-D4": 48.0, "LC-ωPBE-D3(BJ)": 53.8, "ωB97M-V in C-PCM": 57.1}, "energy_without_thermal_terms_by_ωB97M-V_kJ_per_mol": -13.2, "centre": "Ge2", "centre's_charge": -0.14, "centre's_neighbours": [{"atoms": "Ge2–Si4", "group": "SiH₃(O), which leaves", "length_ang": 2.403, "bond_order": 0.94, "charge": 0.56}, {"atoms": "Ge2–Si1", "group": "SiH₃", "length_ang": 2.396, "bond_order": 1.0, "charge": 0.42, "angle_from_the_leaving_atom": 109}, {"atoms": "Ge2–Si3", "group": "SiH₃", "length_ang": 2.39, "bond_order": 0.99, "charge": 0.43, "angle_from_the_leaving_atom": 119}, {"atoms": "Ge2–H14", "group": "H", "length_ang": 1.556, "bond_order": 0.95, "charge": -0.08, "angle_from_the_leaving_atom": 110}]}, {"point": "saddle 2", "what": "Between the two ends of its descents, Ge2–O5 forms, Ge2–Si4 breaks, O5–O6 breaks, H23 moves from N7 to O9 and H29 moves from O9 to O6.", "unstable_mode_per_cm": "250i", "that_mode_mostly_changes": ["O5–O6", "Ge2–O5"], "free_energy_at_25_C_kJ_per_mol": {"ωB97M-V": 77.7, "PBE0-D3(BJ)": 71.6, "r²SCAN-D4": 48.1, "LC-ωPBE-D3(BJ)": 105.4, "ωB97M-V in C-PCM": 83.0}, "energy_without_thermal_terms_by_ωB97M-V_kJ_per_mol": 14.6, "centre": "Ge2", "centre's_charge": -0.31, "centre's_neighbours": [{"atoms": "Ge2–Si4", "group": "SiH₃(O), which leaves", "length_ang": 2.817, "bond_order": 0.4, "charge": 0.83}, {"atoms": "Ge2–Si1", "group": "SiH₃", "length_ang": 2.409, "bond_order": 1.01, "charge": 0.38, "angle_from_the_leaving_atom": 128}, {"atoms": "Ge2–Si3", "group": "SiH₃", "length_ang": 2.411, "bond_order": 1.01, "charge": 0.38, "angle_from_the_leaving_atom": 115}, {"atoms": "Ge2–O5", "group": "O(O)(Si)", "length_ang": 2.782, "bond_order": 0.12, "charge": -0.55, "hydrogen_bonds_accepted": 1, "angle_from_the_leaving_atom": 36}, {"atoms": "Ge2–H14", "group": "H", "length_ang": 1.581, "bond_order": 0.94, "charge": -0.11, "angle_from_the_leaving_atom": 106}], "other_changing_bonds": [{"atoms": "O5–O6", "length_ang": 1.569, "bond_order": 0.88}, {"atoms": "O6–H29", "length_ang": 1.727, "bond_order": 0.1}]}, {"point": "the products' complex", "molecules": "GeSi₂H₈O + SiH₃O⁻ + NH₄⁺ + 3 H₂O", "free_energy_at_25_C_kJ_per_mol": {"ωB97M-V": -380.7, "PBE0-D3(BJ)": -367.0, "r²SCAN-D4": -380.7, "LC-ωPBE-D3(BJ)": -376.8, "ωB97M-V in C-PCM": -371.7}, "energy_without_thermal_terms_by_ωB97M-V_kJ_per_mol": -449.1, "centre": "Ge2", "centre's_charge": 0.49, "centre's_neighbours": [{"atoms": "Ge2–Si4", "group": "SiH₃(O), which leaves", "length_ang": 4.719, "bond_order": 0, "charge": 1.0}, {"atoms": "Ge2–Si1", "group": "SiH₃", "length_ang": 2.402, "bond_order": 0.96, "charge": 0.4}, {"atoms": "Ge2–Si3", "group": "SiH₃", "length_ang": 2.4, "bond_order": 0.97, "charge": 0.41}, {"atoms": "Ge2–O8", "group": "OH", "length_ang": 1.832, "bond_order": 0.74, "charge": -0.86, "hydrogen_bonds_accepted": 1}, {"atoms": "Ge2–H14", "group": "H", "length_ang": 1.547, "bond_order": 0.94, "charge": -0.09}]}], "barrier": {"at_25_C_kJ_per_mol": {"ωB97M-V": 77.7, "PBE0-D3(BJ)": 71.6, "r²SCAN-D4": 56.4, "LC-ωPBE-D3(BJ)": 105.4, "ωB97M-V in C-PCM": 83.0}, "range_over_the_methods_kJ_per_mol": 49.0, "that_range_as_percent_of_ωB97M-V's_barrier": 63, "by_ωB97M-V_it_runs": "from the separate reactants to saddle 2", "its_parts_by_ωB97M-V_kJ_per_mol": {"energy_in_a_vacuum": 71.6, "the_continuum": -57.0, "zero_point_energy": 7.4, "thermal_enthalpy": -0.2, "minus_T_times_entropy": 55.9}, "the_same_rise_by_the_structures'_B3LYP-D4_kJ_per_mol": 79.6, "the_same_rise_in_repeats_kJ_per_mol": {"ωB97M-V/def2-QZVPPD": 79.0, "ωB97M-V by Psi4": 77.1}}, "rates": [{"celsius": 25, "barrier_by_ωB97M-V_kJ_per_mol": 77.7, "log10_of_the_rate_per_second_with_1_mol_per_L_of_etchant_with_its_parts_together": {"ωB97M-V": -0.8, "PBE0-D3(BJ)": 0.3, "r²SCAN-D4": 2.9, "LC-ωPBE-D3(BJ)": -5.7, "ωB97M-V in C-PCM": -1.8}}, {"celsius": 80, "barrier_by_ωB97M-V_kJ_per_mol": 88.2, "log10_of_the_rate_per_second_with_1_mol_per_L_of_etchant_with_its_parts_together": {"ωB97M-V": -0.2, "PBE0-D3(BJ)": 0.7, "r²SCAN-D4": 2.9, "LC-ωPBE-D3(BJ)": -4.3, "ωB97M-V in C-PCM": -1.0}}], "another_path": {"mechanism": "oxidation in several steps", "points": ["the reactants' complex", "saddle 1", "intermediate 1", {"point": "saddle 3", "what": "Between the two ends of its descents, Ge2–Si4 breaks.", "unstable_mode_per_cm": "85i", "that_mode_mostly_changes": ["Ge2–Si4"], "free_energy_at_25_C_kJ_per_mol": {"ωB97M-V": 66.6, "PBE0-D3(BJ)": 70.4, "r²SCAN-D4": 58.3, "LC-ωPBE-D3(BJ)": 91.1, "ωB97M-V in C-PCM": 71.4}, "energy_without_thermal_terms_by_ωB97M-V_kJ_per_mol": 4.9, "centre": "Ge2", "centre's_charge": -0.45, "centre's_neighbours": [{"atoms": "Ge2–Si4", "group": "SiH₃(O), which leaves", "length_ang": 3.062, "bond_order": 0.23, "charge": 0.9}, {"atoms": "Ge2–Si1", "group": "SiH₃", "length_ang": 2.418, "bond_order": 1.02, "charge": 0.36, "angle_from_the_leaving_atom": 146}, {"atoms": "Ge2–Si3", "group": "SiH₃", "length_ang": 2.415, "bond_order": 1.02, "charge": 0.36, "angle_from_the_leaving_atom": 101}, {"atoms": "Ge2–H14", "group": "H", "length_ang": 1.59, "bond_order": 0.95, "charge": -0.12, "angle_from_the_leaving_atom": 107}]}, {"point": "intermediate 2", "what": "an intermediate with the bond broken and nothing in its place", "molecules": "GeSi₂H₇⁻ + SiH₄O₂ + NH₄⁺ + 3 H₂O", "free_energy_at_25_C_kJ_per_mol": {"ωB97M-V": 43.6, "PBE0-D3(BJ)": 49.4, "r²SCAN-D4": 44.5, "LC-ωPBE-D3(BJ)": 67.6, "ωB97M-V in C-PCM": 47.9}, "energy_without_thermal_terms_by_ωB97M-V_kJ_per_mol": -19.8, "centre": "Ge2", "centre's_charge": -0.54, "centre's_neighbours": [{"atoms": "Ge2–Si4", "group": "SiH₃(O), which leaves", "length_ang": 4.63, "bond_order": 0, "charge": 1.01}, {"atoms": "Ge2–Si1", "group": "SiH₃", "length_ang": 2.421, "bond_order": 1.03, "charge": 0.36, "angle_from_the_leaving_atom": 86}, {"atoms": "Ge2–Si3", "group": "SiH₃", "length_ang": 2.422, "bond_order": 1.03, "charge": 0.36, "angle_from_the_leaving_atom": 72}, {"atoms": "Ge2–H14", "group": "H", "length_ang": 1.593, "bond_order": 0.95, "charge": -0.12, "angle_from_the_leaving_atom": 167}]}, {"point": "saddle 4", "what": "Between the two ends of its descents, Ge2–O5 forms and O5–O6 breaks.", "unstable_mode_per_cm": "451i", "that_mode_mostly_changes": ["O5–O6", "Ge2–O5"], "free_energy_at_25_C_kJ_per_mol": {"ωB97M-V": 79.8, "PBE0-D3(BJ)": 81.5, "r²SCAN-D4": 51.1, "LC-ωPBE-D3(BJ)": 117.6, "ωB97M-V in C-PCM": 84.2}, "energy_without_thermal_terms_by_ωB97M-V_kJ_per_mol": 20.1, "centre": "Ge2", "centre's_charge": -0.48, "centre's_neighbours": [{"atoms": "Ge2–Si4", "group": "SiH₃(O), which leaves", "length_ang": 5.034, "bond_order": 0, "charge": 1.03}, {"atoms": "Ge2–Si1", "group": "SiH₃", "length_ang": 2.413, "bond_order": 1.03, "charge": 0.36, "angle_from_the_leaving_atom": 70}, {"atoms": "Ge2–Si3", "group": "SiH₃", "length_ang": 2.419, "bond_order": 1.02, "charge": 0.34, "angle_from_the_leaving_atom": 133}, {"atoms": "Ge2–O5", "group": "OH(O)", "length_ang": 2.818, "bond_order": 0.12, "charge": -0.42, "hydrogen_bonds_accepted": 0, "angle_from_the_leaving_atom": 20}, {"atoms": "Ge2–H14", "group": "H", "length_ang": 1.588, "bond_order": 0.94, "charge": -0.12, "angle_from_the_leaving_atom": 127}], "other_changing_bonds": [{"atoms": "O5–O6", "length_ang": 1.606, "bond_order": 0.87}]}, "the products' complex"], "barrier_at_25_C_kJ_per_mol": {"ωB97M-V": 79.8, "PBE0-D3(BJ)": 81.5, "r²SCAN-D4": 58.3, "LC-ωPBE-D3(BJ)": 117.6, "ωB97M-V in C-PCM": 84.2}}, "net_reaction": {"about": "That bond's reaction with the neutral reagent, between separate molecules in the continuum with no explicit water, each at 1 mol/L but for water, which is pure. The path's own products may differ from these, as by taking up water. Against eight measured equilibria, ωB97M-V's net reactions are 28 kJ/mol (109%) too favourable for the four in which HF replaces a borate's OH, and 6 (47%) off on average for the rest.", "smiles": "OO + [SiH3][GeH]([SiH3])[SiH3] >> O + [SiH3][O][GeH]([SiH3])[SiH3]", "free_energy_at_25_C_kJ_per_mol": {"ωB97M-V": -410.6, "PBE0-D3(BJ)": -389.5, "r²SCAN-D4": -400.3, "LC-ωPBE-D3(BJ)": -403.6, "CCSD(T)": -415.7, "ωB97M-V in C-PCM": -409.4}, "energy_without_thermal_terms_by_ωB97M-V_kJ_per_mol": -423.3}, "other_saddles_or_held_points": {"about": "These are the structures' own B3LYP-D4 energies, with no thermal terms, above the reactants' complex. None is on the paths above.", "list": [{"between": ["the reactants' complex", "the products' complex"], "is_a_saddle": true, "energy_kJ_per_mol": 53.1, "changing_bonds_ang": ["Ge–Si 2.59", "Ge–O 2.77", "O–O 1.56", "O–H 1.77"]}]}, "starts_in_the_search": 18831, "series": ["Ge–SiH₃, with H or SiH₃ on the centre, in which what changes is the number of SiH₃ groups on the centre", "GeH–SiH₃, with SiH₃ or GeH₃ on the centre, in which what changes is the number of GeH₃ groups on the centre", "MH with three M′H₃ groups, one of which leaves, in which what changes is the elements M and M′", "GeH(SiH₃)₂–SiH₃ with each etchant"], "structures_ang": {"the separate cluster": ["Si 1.517 1.681 0.146", "Ge -0.335 0.299 -0.470", "Si 0.434 -1.801 -1.315", "Si -1.781 -0.033 1.405", "H 1.044 3.000 0.644", "H 2.298 1.022 1.225", "H 2.415 1.908 -1.017", "H -1.134 1.016 -1.584", "H 1.203 -2.516 -0.263", "H -0.711 -2.656 -1.726", "H 1.320 -1.600 -2.492", "H -2.950 -0.870 1.029", "H -2.279 1.270 1.921", "H -1.041 -0.719 2.496"], "the reactants' complex": ["Si 0.065 3.157 -0.819", "Ge 1.664 1.379 -0.781", "Si 3.461 1.889 -2.276", "Si 2.529 1.064 1.426", "O -2.530 -0.302 1.063", "O -1.267 0.099 1.633", "N -2.204 0.102 -1.535", "O -3.254 -2.877 1.591", "O -0.959 -4.208 0.981", "O 0.435 -1.863 0.956", "H -0.525 3.297 -2.176", "H 0.739 4.434 -0.465", "H -1.033 2.918 0.151", "H 0.988 0.078 -1.271", "H 4.471 0.798 -2.280", "H 2.960 2.071 -3.664", "H 4.129 3.146 -1.849", "H 3.385 -0.149 1.488", "H 1.441 0.938 2.427", "H 3.362 2.242 1.786", "H -2.985 -1.935 1.437", "H -2.734 -0.585 -2.078", "H -1.222 -0.005 -1.800", "H -2.411 -0.122 0.050", "H -2.502 1.025 -1.860", "H -3.522 -2.915 2.521", "H -0.654 -0.654 1.396", "H -1.823 -3.808 1.259", "H -0.694 -4.781 1.716", "H 0.708 -1.685 0.043", "H -0.015 -2.745 0.932"], "saddle 1": ["Si 2.464 -0.248 -1.554", "Ge 2.166 -1.142 0.646", "Si 2.551 0.587 2.249", "Si 0.076 -2.291 0.749", "O -0.801 -0.124 1.096", "O -0.768 0.234 2.505", "N -0.451 2.212 -0.125", "O -3.293 -0.213 0.379", "O -2.722 -0.562 -2.254", "O -1.280 1.701 -2.802", "H 2.458 -1.338 -2.567", "H 3.754 0.485 -1.679", "H 1.368 0.695 -1.897", "H 3.330 -2.159 0.828", "H 2.211 0.159 3.631", "H 1.799 1.826 1.926", "H 4.001 0.931 2.234", "H -0.569 -2.405 2.087", "H 0.521 -3.722 0.530", "H -0.820 -2.085 -0.416", "H 0.519 2.539 -0.077", "H -0.730 2.092 -1.125", "H -0.550 1.266 0.387", "H -1.055 2.912 0.316", "H -0.770 -0.638 2.942", "H -3.703 -0.996 0.775", "H -2.335 -0.208 0.716", "H -2.973 -0.469 -1.296", "H -2.128 -1.328 -2.274", "H -0.484 1.426 -3.282", "H -1.786 0.862 -2.648"], "intermediate 1": ["Si 2.818 -0.082 -1.444", "Ge 2.243 -1.000 0.693", "Si 2.585 0.724 2.313", "Si 0.076 -2.023 0.528", "O -0.797 -0.333 1.160", "O -0.583 -0.050 2.564", "N -0.449 1.999 -0.216", "O -3.368 -0.007 0.540", "O -3.293 -0.260 -2.173", "O -1.038 1.138 -2.831", "H 2.547 -1.056 -2.538", "H 4.254 0.302 -1.531", "H 2.013 1.137 -1.725", "H 3.332 -2.077 0.966", "H 2.352 0.250 3.703", "H 1.706 1.895 2.057", "H 3.992 1.216 2.250", "H -0.518 -2.633 1.762", "H 0.636 -3.343 -0.044", "H -0.760 -1.684 -0.666", "H 0.487 2.405 -0.125", "H -0.631 1.747 -1.217", "H -0.523 1.118 0.368", "H -1.142 2.684 0.100", "H -0.865 -0.879 2.994", "H -3.899 -0.686 0.982", "H -2.426 -0.175 0.831", "H -3.347 -0.214 -1.183", "H -3.215 -1.205 -2.376", "H -0.352 0.510 -3.104", "H -1.837 0.581 -2.640"], "saddle 2": ["Si -2.344 1.318 1.212", "Ge -1.811 1.195 -1.134", "Si -0.620 3.260 -1.495", "Si -0.819 -1.022 -2.561", "O -0.335 -1.151 -0.900", "O 0.405 -2.495 -0.574", "N 1.166 -0.350 2.843", "O 1.573 0.535 0.206", "O -0.339 -2.553 2.038", "O 3.000 -1.610 -0.749", "H -3.188 2.480 1.628", "H -1.105 1.396 2.039", "H -3.072 0.099 1.676", "H -3.205 1.544 -1.794", "H 0.708 3.222 -0.805", "H -1.283 4.512 -1.019", "H -0.314 3.480 -2.940", "H -0.151 -2.280 -3.041", "H -0.219 -0.005 -3.473", "H -2.244 -1.262 -2.921", "H 0.803 0.085 -0.217", "H 1.355 -2.218 -0.673", "H 0.600 -1.215 2.649", "H 2.035 -0.600 3.327", "H 0.627 0.297 3.428", "H 1.383 0.102 1.925", "H 1.509 1.469 -0.048", "H -0.100 -3.410 2.422", "H -0.051 -2.601 1.089", "H 2.728 -0.705 -0.477", "H 3.306 -1.519 -1.664"], "the products' complex": ["Si -1.995 -2.299 -1.385", "Ge 0.157 -1.402 -1.964", "Si 1.989 -2.489 -0.857", "Si 2.899 0.961 1.065", "O -0.372 -0.722 2.068", "O 1.317 0.831 0.770", "N -0.427 2.808 1.117", "O 0.202 0.383 -1.554", "O -2.034 1.722 -0.991", "O -2.842 0.352 1.352", "H -2.175 -3.592 -2.099", "H -2.087 -2.548 0.074", "H -3.079 -1.370 -1.794", "H 0.343 -1.424 -3.499", "H 3.236 -1.698 -1.014", "H 1.694 -2.647 0.589", "H 2.189 -3.835 -1.455", "H 3.218 2.166 1.892", "H 3.443 -0.217 1.806", "H 3.707 1.083 -0.187", "H 0.314 -0.177 1.577", "H -0.009 3.739 1.030", "H 0.327 2.044 1.026", "H -1.120 2.658 0.358", "H -1.245 1.204 -1.316", "H -0.281 -1.620 1.717", "H 0.667 0.547 -0.673", "H -2.498 2.044 -1.777", "H -0.897 2.736 2.025", "H -1.975 -0.046 1.597", "H -2.667 0.807 0.503"], "saddle 3": ["Si -2.990 -0.031 -0.315", "Ge -1.275 0.535 1.293", "Si -2.236 2.600 2.095", "Si 1.706 1.050 1.769", "O 2.967 -0.782 0.275", "O 1.626 -0.250 0.638", "N 0.223 -2.655 0.236", "O -0.248 -2.250 -2.504", "O 3.139 0.357 -2.166", "O 0.408 0.372 -1.962", "H -4.418 0.052 0.132", "H -2.912 0.848 -1.523", "H -2.831 -1.425 -0.833", "H -1.786 -0.409 2.466", "H -2.255 3.637 1.017", "H -1.422 3.205 3.197", "H -3.635 2.565 2.627", "H 1.329 2.374 1.228", "H 1.118 0.792 3.103", "H 3.180 1.112 1.992", "H 3.094 -0.365 -0.624", "H -0.037 -1.288 -2.442", "H 0.027 -2.617 -0.795", "H 0.851 -3.439 0.443", "H -0.653 -2.780 0.752", "H 0.673 -1.757 0.516", "H 0.437 -2.623 -3.080", "H 3.527 1.245 -2.127", "H 2.167 0.502 -2.244", "H 0.428 0.331 -0.983", "H -0.203 1.093 -2.181"], "intermediate 2": ["Si 3.020 1.577 1.935", "Ge 0.672 1.032 2.157", "Si -0.094 3.255 1.578", "Si 0.459 1.336 -2.458", "O 0.425 -1.192 -2.156", "O -0.441 -0.033 -2.014", "N -2.041 -0.457 0.348", "O -1.469 -3.231 0.360", "O -1.371 -3.346 -2.367", "O 0.968 -1.874 0.303", "H 3.909 0.492 2.461", "H 3.415 1.730 0.500", "H 3.519 2.825 2.600", "H 0.611 1.251 3.733", "H 0.177 3.573 0.141", "H 0.479 4.413 2.337", "H -1.578 3.408 1.725", "H 1.606 1.500 -1.542", "H 0.920 1.184 -3.855", "H -0.536 2.419 -2.319", "H 0.661 -1.414 -1.189", "H -1.365 -0.050 1.027", "H -2.055 -1.490 0.472", "H -2.973 -0.053 0.482", "H -1.678 -0.247 -0.599", "H -1.522 -3.410 -0.613", "H -1.795 -4.026 0.807", "H -2.191 -3.069 -2.803", "H -0.771 -2.569 -2.430", "H 0.852 -1.088 0.890", "H 0.190 -2.446 0.490"], "saddle 4": ["Si -1.062 -3.362 -0.220", "Ge 0.592 -1.957 -1.275", "Si 2.471 -2.679 0.065", "Si -3.541 0.737 -0.275", "O -1.061 0.267 -0.765", "O -2.027 1.444 -0.253", "N 1.898 1.390 -1.106", "O 1.094 2.547 2.051", "O 0.030 0.042 1.693", "O -0.054 3.287 -0.339", "H -0.799 -4.836 -0.152", "H -1.284 -2.942 1.198", "H -2.402 -3.242 -0.875", "H 0.855 -2.839 -2.569", "H 3.779 -2.157 -0.443", "H 2.698 -4.144 0.283", "H 2.339 -2.104 1.443", "H -4.462 1.821 0.149", "H -3.889 0.270 -1.637", "H -3.604 -0.398 0.675", "H -0.599 0.104 0.110", "H 1.205 2.149 -0.914", "H 2.554 1.319 -0.321", "H 1.396 0.481 -1.210", "H 2.419 1.593 -1.965", "H 0.721 3.003 2.820", "H 0.676 2.973 1.267", "H 0.746 -0.607 1.768", "H 0.452 0.918 1.881", "H -0.250 4.153 -0.726", "H -0.894 2.769 -0.357"]}, "run_times": ["search by a learned potential (OrbMol-v2) plus a model of solvation, 4 runs (31 atoms): 325 to 1,070 s each on 32 vCPUs (AMD EPYC).", "convergence of saddles, with the descents to their ends, by B3LYP-D4 in C-PCM water, in PySCF, 6 runs (31 atoms): 956 to 2,689 s each on 16 vCPUs (AMD EPYC, Intel Xeon).", "relaxation of the lowest candidates by B3LYP-D4 in C-PCM water, in PySCF, 5 runs (31 atoms): 64 to 1,072 s each on 16 vCPUs (AMD EPYC, Intel Xeon).", "vibrations by B3LYP-D4 in C-PCM water, in PySCF, 8 runs (31 atoms): 639 to 1,158 s each on 32 vCPUs (AMD EPYC, Intel Xeon).", "def2-TZVPD single points in PySCF, in four functionals in SMD water, and in ωB97M-V also in C-PCM and a vacuum, 10 runs (31 atoms): 560 to 914 s each on 8 vCPUs (AMD EPYC, Intel Xeon).", "search by a learned potential (OrbMol-v2) plus a model of solvation, 4 runs (14 to 17 atoms): 23 to 508 s each on 16 vCPUs (AMD EPYC).", "relaxation of the lowest candidates by B3LYP-D4 in C-PCM water, in PySCF, 9 runs (3 to 17 atoms): 17 to 232 s each on 4 vCPUs (AMD EPYC, Intel Xeon).", "vibrations by B3LYP-D4 in C-PCM water, in PySCF, 4 runs (14 to 17 atoms): 105 to 154 s each on 16 vCPUs (AMD EPYC, Intel Xeon).", "def2-TZVPD single points in PySCF, in four functionals in SMD water, and in ωB97M-V also in C-PCM and a vacuum, 6 runs (3 to 17 atoms): 18 to 284 s each on 4 vCPUs (AMD EPYC, Intel Xeon).", "search by a learned potential (OrbMol-v2) plus a model of solvation, 2 runs (3 to 4 atoms): 10 to 60 s each on 4 vCPUs (AMD EPYC).", "vibrations by B3LYP-D4 in C-PCM water, in PySCF, 2 runs (3 to 4 atoms): 7 to 13 s each on 4 vCPUs (AMD EPYC).", "ωB97M-V/def2-QZVPPD single point in SMD water, in PySCF, 8 runs (31 atoms): 342 to 619 s each on 16 vCPUs (AMD EPYC, Intel Xeon).", "ωB97M-V/def2-QZVPPD single point in SMD water, in PySCF, 2 runs (14 to 17 atoms): 121 to 157 s each on 4 vCPUs (AMD EPYC)."]}